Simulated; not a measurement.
{"formula": "TlMnF3", "space_group": "Pm-3m", "property": "magnetic ordering temperature, exchange couplings and magnons", "method": {"name": "r²SCAN+U (U = 1.7 eV on Mn) fit to collinear orders' energies, with a classical Monte Carlo", "program": "The DFT code and UppASD 6.0.2", "known_error": "On oxides and fluorides with a U it was mostly too low, and came within a quarter of the measured ordering temperature for 7 of 9 in our first test but only 1 of 11 in a second, where it gave 0.1 to 2 times the measured one, and it was far too high for a ferromagnetic iodide."}, "notes": ["The couplings are from the energies of collinear orders, with the relaxed crystal held. 14 runs were made, in cells of up to 20 atoms. The k-meshes have 32 to 64 points.", "The magnons are from linear spin-wave theory without anisotropy.", "The Curie–Weiss temperature is much rougher than an ordering temperature, and can have the wrong sign where couplings compete.", "A coupling's neighbours are the number of such pairs that an atom of its first site has, on average.", "With the same couplings, quantum spins S would have mean-field and Curie–Weiss temperatures (S + 1)/S times as large as these classical ones.", "With a U the couplings and magnons may still be too strong. Classical spins order too low, which can hide that in the temperature.", "The values leave out spin–orbit coupling.", "The remaining notes are on the crystal's structure and ground state.", "In our tests on five chlorides and bromides, the gap in r²SCAN with a U was up to 1.5 eV too narrow. We have tested no fluoride, whose gap may be several eV too narrow.", "With spin–orbit coupling a gap in r²SCAN+U is usually too narrow, so it needn't be nearer the real one than the gap without.", "r²SCAN+U can choose the wrong magnetic order, or give one to a crystal that really has none."], "values": {"neel_temperature_K": 66, "mean_field_temperature_K": 94, "curie_weiss_temperature_K": -106, "model_keeps_the_order": true, "magnon_bandwidth_meV": 9.7, "fastest_magnon_speed_km_per_s": 3.6, "mean_spins_with_what_they_induce_μB": {"Mn": 5.0}, "chief_couplings": [{"pair": "Mn–Mn", "distance_Å": 4.24, "neighbours": 6, "spins": "opposed", "J_meV": -4.29}, {"pair": "Mn–Mn", "distance_Å": 6.0, "neighbours": 12, "spins": "parallel", "J_meV": -0.12}, {"pair": "Mn–Mn", "distance_Å": 7.35, "neighbours": 8, "spins": "opposed", "J_meV": -0.02}, {"pair": "Mn–Mn", "distance_Å": 8.48, "neighbours": 6, "spins": "parallel", "J_meV": -0.02}]}, "measured": ["Measured: Curie-Weiss temperature -138 K (cubic perovskite, magnetic susceptibility).", "Measured: Curie-Weiss temperature -125 K (cubic).", "Measured: Néel temperature 76 K (cubic perovskite, magnetostriction temperature dependence).", "Measured: Néel temperature 76.5 K."], "structure": {"cell": {"a": 4.242}, "sites": [["Tl", "1a", 0, 0, 0], ["Mn", "1b", 0.5, 0.5, 0.5], ["F", "3c", 0, 0.5, 0.5]], "relaxed_in": "r²SCAN+U (U = 1.7 eV on Mn)", "starting_structure": "a calculated one from the Materials Project"}, "ground_state": {"method": "r²SCAN+U", "program": "dft", "energy_above_hull_meV_per_atom": 0, "magnetic_order": "antiferromagnetic"}, "notes_on_the_results": {"notes": ["They are fitted to E = −Σ J e·e over pairs of unit vectors, so a positive J favours parallel spins. There are 4 couplings, out to 8.5 Å, which take in those of longer bonds. The fit misses the energies by 0.02 meV per spin, where those energies span 26 meV per spin.", "All of one atom's couplings add up to: Mn +24.3 meV. In such a sum each counts as positive where it favours this order. In the model, parallel spins lie 26 meV per spin above this order, with the structure held.", "In the model this order is stable against every small turn, so no spiral, canting or other order lies lower."]}, "run_times": {"this_property": ["r²SCAN+U single point, 14 runs (spin-polarised): from 5 s (10 atoms, 4×4×4 k-mesh) to 19 s (20 atoms, 36 k-points) on 4 vCPUs (Intel Xeon), summing to 2.4 min.", "UppASD, classical Heisenberg Monte Carlo temperature scan with the model's ground state and spin waves (2 spins and 32 couplings per cell, supercells of some thousands of spins): 17 s on 16 vCPUs (Intel Xeon).", "Together these used 14 vCPU-minutes."]}}